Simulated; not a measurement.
{"formula": "C6H14F2MoN2O4", "space_group": "C2/c", "property": "Bader charges", "method": {"name": "r²SCAN+rVV10, with Bader's analysis of the density", "program": "our DFT code", "known_error": "In our tests on over 100 crystals, our DFT code's and VASP's mean charges of an element differed by 0.01 e in the median, and by about 0.3 e at most, in perchlorates, where our DFT code's match a calculation with all the electrons."}, "notes": ["Sites are numbered by element in the order of the structure's list, and are given only where an element's atoms differ by 0.05 e or more.", "A Bader charge is not an oxidation state: in a salt it's usually smaller, and in an alloy it also counts how the atoms share the space.", "Our own script averages the atoms' charges, and gives any maximum of the density on a bond between two like atoms of a non-metal or metalloid to those atoms.", "The remaining notes are on the crystal's structure and ground state.", "In a crystal of molecules, the gap in r²SCAN+rVV10 was typically 35 to 45% narrower than by G₀W₀ in our tests."], "values": {"mean_charges_e": {"N": -1.32, "H": 0.08, "Mo": 2.86, "C": 0.7, "O": -1.06, "F": -0.68}, "charges_of_unlike_sites_e": {"H1": 0.12, "H2": 0.06, "H3": 0.07, "H4": 0.08, "H5": 0.06, "H6": 0.09, "H7": 0.08, "C1": 1.49, "C2": 0.32, "C3": 0.31, "O1": -0.86, "O2": -1.25}, "mean_basin_volumes_Å3": {"N": 11.3, "H": 5.8, "Mo": 9.0, "C": 8.4, "O": 16.3, "F": 15.6}}, "structure": {"cell": {"a": 12.026, "b": 7.845, "c": 11.356, "beta": 100.54}, "sites": [["N", "8f", 0.1314, 0.0902, 0.0301], ["H", "8f", 0.076, 0.3371, 0.0169], ["H", "8f", 0.1245, 0.2148, 0.1916], ["H", "8f", 0.0919, 0.0075, 0.6887], ["H", "8f", 0.1503, 0.1728, 0.5318], ["H", "8f", 0.1005, 0.0834, 0.3882], ["H", "8f", 0.2336, 0.0609, 0.1989], ["H", "8f", 0.255, 0.4376, 0.5442], ["Mo", "4e", 0, 0.5473, 0.25], ["C", "8f", 0.0955, 0.2258, 0.9661], ["C", "8f", 0.1461, 0.0902, 0.1601], ["C", "8f", 0.1586, 0.0665, 0.4726], ["O", "8f", 0.0814, 0.4145, 0.3487], ["O", "8f", 0.0834, 0.2289, 0.8537], ["F", "8f", 0.1092, 0.3981, 0.654]], "relaxed_in": "r²SCAN+rVV10", "starting_structure": "a measured one from the Crystallography Open Database"}, "ground_state": {"method": "r²SCAN+rVV10", "program": "our DFT code", "energy_above_hull_meV_per_atom": 162, "magnetic_order": "none"}, "notes_on_the_results": {"notes": ["The remaining notes are on the crystal's structure and ground state.", "Its volume ends 6% smaller than in the measured structure from which it began. The calculation leaves out thermal and zero-point expansion."]}, "run_times": {"this_property": ["Our DFT code, r²SCAN+rVV10 single point with Bader charges (58 atoms, 72 k-points): 44 s on 16 vCPUs (Intel Xeon)."]}}